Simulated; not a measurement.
{"step": "Al(CH3O)(CH3)* → Al(CH3)* + CH3O*", "face": "Al₃Ta(110)", "about": "Part of a network of reactions for the thermal atomic layer deposition of Al3Ta on itself. The slab was cut from the crystal at rev-vdW-DF2's lattice (a = 3.846, c = 8.550 Å), and is 8.1 Å thick, with its lowest 57% of atoms held and Al outermost. In rev-vdW-DF2 it had the lowest surface energy of 23 endings of 9 low-index faces that aren't polar, each in its smallest cell, at chemical potentials midway between those of the film's equilibria with its two neighbouring solids. In rev-vdW-DF2's tests of this slab with Cl, CO and an adatom, a finer k-mesh than the energies' moved an energy of adsorption by up to 0.01 eV (0.7%), a wider cell (where the site was the same) by 0.01 eV (0.6%), and more held layers by 0.04 eV (2.3%), where the percentages are of those energies' mean size.", "method": "Plane-wave PAW DFT in our DFT code. rev-vdW-DF2 made the structures and vibrations, from starts that learned potentials proposed, and r²SCAN+rVV10, optB88-vdW and RPBE are single points on those structures. optB88-vdW is close kin to rev-vdW-DF2, so their agreement shows little, and RPBE has no dispersion, so it binds large fragments too weakly. A star marks what is adsorbed. Each fragment is alone in its cell on a clean face, where a film that grows is crowded and rough. Energies are electronic, with no zero-point energy unless they say so. The slab is Al66Ta18, with its lowest 48 atoms held, in a cell of 1.40 nm² by 25 Å, with a dipole correction. Its k-mesh is 2×2 shifted for structures and 3×3 for energies, which are extrapolated from a Gaussian smearing of 0.2 eV. Each energy had a search for lower electronic states. rev-vdW-DF2's also tested for a magnet, and the other methods have spin only where it found one. Wavenumbers are with the slab held still, so by the reduced mass the stretch of a bond to one of its atoms is too low, by up to about half where that atom is much the lighter. Reactants and products are each at their lowest found, and apart, from runs that aren't among those timed here. Atoms count as bonded within 1.22 times the sum of their covalent radii plus 0.1 Å, and hollows of different stacking aren't told apart.", "search": "The learned potential PET-MAD began 18 scans and 40 guesses with the bonds half made, and refined the lowest, which it also tried at 24 other places. Another learned potential climbed from 32 copies of the lowest tops. DFT tried 2 of the lowest paths, and a lower one may exist. Moves between sites and conformers are taken to be faster than the step. One calculator jumped between all these structures, which is the likely cause of any warning on its trajectory's energy.", "known_errors": ["Against 15 barriers of small molecules on Ru, Rh, Ir and NiAl, derived from measurements (three are those of functionals that match molecular beams, one of them RPBE), the mean absolute error was 0.41 eV (46% of the mean size) in rev-vdW-DF2, 0.50 (55%) in r²SCAN+rVV10, 0.35 (39%) in optB88-vdW and 0.16 (18%) in RPBE. On average rev-vdW-DF2 put the 7 from the gas 0.56 eV (77%) too low, the 5 splittings on the surface 0.29 eV (31%) too low and the 3 recombinations 0.28 eV (22%) too high. In rev-vdW-DF2, 29 differences between them of over 0.2 eV (0.87 on average) were 58% off, and 86% had the right sign. So rev-vdW-DF2 missed our pass mark (0.2 eV and 25%, with differences under 50% off and 85% right in sign). RPBE met it. Trends between faces are barely tested. No measured case had a halogen, a precursor or a large ligand, or was on Mo or a silicide.", "In all 26 whole reactions that were checked against tabulated enthalpies (of metal halides, carbonyls and RuO₄), all four methods put the way from the gaseous precursor to the film too far uphill, by a mean 1.6 to 1.9 eV a molecule (47% to 57% of the mean size). Their spread doesn't show this error, and how it's shared among the steps is unknown.", "A random 162 steps were searched again on PET-MAD alone, about three times as hard and from another seed. In rev-vdW-DF2 its top was over 0.1 eV lower (about 14% of a typical barrier) in 24, and that much higher in 11. Only 10 of the lower ones were converged saddles that lead to the products, and those were at most 0.5 eV lower.", "As a test of the program alone, VASP made r²SCAN+rVV10 single points on the same structures for 1099 steps of smaller fragments without spin. Its barriers differed from our DFT code's by a mean 0.004 eV (0.6% of their mean size), and by at most 0.03."], "outcome": "The top is a saddle that was converged on DFT's forces, with a negative curvature along its mode. DFT relaxations from its two sides gave the structures before and after it. Those could stop at 0.05 eV/Å, so either may be a shelf and no true minimum.", "top_above_the_reactants_eV": {"r²SCAN+rVV10": 0.84, "optB88-vdW": 0.77, "RPBE": 0.79}, "reaction_energy_eV": {"rev-vdW-DF2": 0.65, "r²SCAN+rVV10": 0.72, "optB88-vdW": 0.67, "RPBE": 0.61, "range": "0.11 eV, 17% of their mean size (0.07 eV without RPBE)", "signs": "agree"}, "rates": {"about": "By transition-state theory, at kT/h over the highest in free energy of the top and the two sides, with no tunnelling, diffusion or count of equivalent paths. Where two fragments meet, a constant is per site, and is to be multiplied by both coverages. The adsorbate's atoms vibrate harmonically on a rigid slab, with imaginary modes and those under 50 cm⁻¹ raised to that, which understates the entropy of what is loosely bound.", "°C": [200, 300, 400], "forward": {"rev-vdW-DF2_zero_point_change_to_the_top_eV": -0.02, "rev-vdW-DF2_prefactor_over_the_top_at_300_°C_per_s": "1.1e+12", "log10_rate_constant_per_s": {"rev-vdW-DF2": [4.1, 5.5, 6.5], "r²SCAN+rVV10": [3.2, 4.8, 5.9], "optB88-vdW": [4.0, 5.4, 6.4], "RPBE": [3.8, 5.2, 6.3], "range": [0.9, 0.7, 0.6], "range_without_RPBE": [0.9, 0.7, 0.6]}}, "backward": {"rev-vdW-DF2_zero_point_change_to_the_top_eV": 0.0, "rev-vdW-DF2_prefactor_over_the_top_at_300_°C_per_s": "4.1e+11", "log10_rate_constant_per_s": {"rev-vdW-DF2": [10.4, 10.6, 10.8], "r²SCAN+rVV10": [10.3, 10.6, 10.7], "optB88-vdW": [10.5, 10.7, 10.9], "RPBE": [9.7, 10.0, 10.2], "range": [0.8, 0.7, 0.7], "range_without_RPBE": [0.2, 0.1, 0.2]}}}, "in_rev-vdW-DF2": {"apart": {"Al(CH3O)(CH3)*": "Al to 4 Al and 1 Ta; O to 1 Al", "Al(CH3)*": "Al to 4 Al and 1 Ta", "CH3O*": "O to 2 Al"}, "along_the_path": {"before": {"eV_against_the_top_on_the_structures_mesh": -0.75, "parting_Al1–O10_Å": 1.87, "bonded": "Al to 4 Al and 1 Ta; O to 1 Al"}, "top": {"eV_against_the_top_on_the_structures_mesh": 0.0, "parting_Al1–O10_Å": 2.58, "bonded": "Al to 3 Al and 1 Ta; O to 2 Al"}, "after": {"eV_against_the_top_on_the_structures_mesh": -0.06, "parting_Al1–O10_Å": 3.34, "bonded": "Al to 3 Al and 1 Ta; O to 2 Al"}}, "at_the_top": {"bonds_to_the_slab_Å": {"Al1–Al(s)": [2.62, 2.78, 3.17], "Al1–Ta(s)": [2.68], "O10–Al(s)": [1.94, 2.06]}, "own_bonds_Å": {"Al1–C2": 1.97, "C6–O10": 1.45}, "bader_charge_e": -0.71, "bader_charges_e": {"Al1": 0.96, "C2": -0.71, "C6": 0.43, "O10": -1.45}, "work_function_eV": {"clean": 4.01, "with_it": 3.74}, "d_band_centre_of_the_bonded_atoms_when_clean_eV": 0.47, "largest_move_of_a_slab_atom_Å": 0.22, "wavenumbers_cm-1": "94i 62 87 92 122 135 159 186 202 213 248 343 618 624 645 941 1128 1137 1166 1395 1397 1407 1440 1442 2919 2926 2994 3004 3015 3021", "structure_Å": "Al1 0.00 0.00 1.33; C2 -0.26 -0.05 3.28; H3 -0.75 -0.97 3.61; H4 0.69 0.05 3.82; H5 -0.90 0.80 3.57; C6 1.87 -2.64 2.68; H7 2.18 -3.68 2.44; H8 0.89 -2.67 3.17; H9 2.60 -2.17 3.35; O10 1.78 -1.87 1.46; Ta(s) -0.76 -0.15 -1.24; Al(s) 1.96 -0.08 -1.16; Al(s) 0.60 -2.37 0.00; Al(s) 0.66 2.21 0.09; Al(s) 3.27 -2.20 0.08"}}, "run_times": ["a search for a fragment's poses with the learned potential PET-MAD (94 atoms): 645 s on 16 vCPUs (AMD EPYC).", "a search for a step's saddles with the learned potential PET-MAD (94 atoms): 1,211 s on 16 vCPUs (AMD EPYC).", "rev-vdW-DF2 search for a saddle and its ends in our DFT code, with the learned potential PET-MAD choosing the steps, 2 runs (94 atoms): 364 to 530 s each on 16 vCPUs (AMD EPYC).", "rev-vdW-DF2 relaxation of a slab in our DFT code (84 atoms): 35 s on 16 vCPUs (AMD EPYC).", "rev-vdW-DF2 single point on a slab in our DFT code, with a search for lower electronic states, 3 runs (84 to 94 atoms): 18 to 240 s each on 16 vCPUs (AMD EPYC).", "r²SCAN+rVV10 single point on a slab in our DFT code, with a search for lower electronic states, 2 runs (84 to 94 atoms): 126 to 127 s each on 16 vCPUs (AMD EPYC).", "optB88-vdW single point on a slab in our DFT code, with a search for lower electronic states, 2 runs (84 to 94 atoms): 29 to 90 s each on 16 vCPUs (AMD EPYC, Intel Xeon).", "RPBE single point on a slab in our DFT code, with a search for lower electronic states, 2 runs (84 to 94 atoms): 28 to 115 s each on 16 vCPUs (AMD EPYC, Intel Xeon).", "searches for saddles and their ends with a learned potential, and not DFT (94 atoms): 35 s on one shared H100.", "rev-vdW-DF2 force constants of an adsorbate by finite differences in our DFT code, 2 runs (94 atoms): 537 to 1,619 s each on 16 vCPUs (AMD EPYC, Intel Xeon)."]}